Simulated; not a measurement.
{"formula": "SrCu2AlS4", "space_group": "I-42m", "property": "plasma frequency and Fermi velocity", "method": {"name": "r²SCAN", "program": "The DFT code and BoltzTraP2 26.3.1", "known_error": "In our tests on 28 metals, its plasma frequencies missed the measured ones by 13% in the median and were mostly too high, most of all in the magnets Fe and FeSn, at 1.7 and 2.6 times the measured."}, "notes": ["BoltzTraP2 interpolated the bands from 432 irreducible k-points. The sums over the Fermi surface are at 300 K, without spin–orbit coupling. The plasma frequency is Drude's, unscreened. All electrons are taken to have one mean free path λ, which isn't calculated. Correlations that make electrons heavier are left out.", "These are the figures of the magnetic order that is given, and can change much with that order."], "caution": "The crystal's structure or ground state is in some doubt; see the notes after the results.", "structure": {"cell": {"a": 6.36, "c": 7.799}, "sites": [["Sr", "2a", 0, 0, 0], ["Cu", "4d", 0, 0.5, 0.25], ["Al", "2b", 0, 0, 0.5], ["S", "8i", 0.2022, 0.2022, 0.3305]], "relaxed_in": "r²SCAN", "starting_structure": "a calculated one from the Alexandria database"}, "values": {"plasma_frequency_eV": 1.55, "rms_fermi_velocity_1e5_m_per_s": 2.28, "resistivity_times_mean_free_path_1e-16_ohm_m2": 49.7, "lowest_plasma_frequency_eV": 0.57, "highest_plasma_frequency_eV": 1.85, "resistivity_times_mean_free_path_along_best_axis_1e-16_ohm_m2": 34.8, "resistivity_times_mean_free_path_along_worst_axis_1e-16_ohm_m2": 344}, "ground_state": {"method": "r²SCAN", "program": "dft", "energy_above_hull_meV_per_atom": 54, "magnetic_order": "antiferromagnetic", "kind_of_order_is_decided_in_this_method": false}, "notes_on_the_results": {"notes": ["The plasma frequency is 1.85 eV in the ab plane and 0.57 along c, with a root mean square of 1.55. On their own k-mesh, these sums have 0.35 states per eV and atom at the Fermi level.", "The resistivity times λ is 34.8 × 10⁻¹⁶ Ω m² in the ab plane and 344 along c, with a harmonic mean of 49.7.", "The remaining notes are on the crystal's structure and ground state.", "The magnetic order is undecided, since the lowest states are too close to rank with confidence. Only some starts reach its moments, and DFT often gives such a metal moments that the real one lacks, so this one's may not be real."]}, "run_times": {"this_property": ["r²SCAN single point with band energies, 7 runs (16 atoms, 288 k-points, spin-polarised): from 24 s (bands at 75 k-points) to 84 s (bands at 320 k-points) on 16 vCPUs (AMD EPYC), summing to 6.9 min.", "BoltzTraP2, band interpolation and Boltzmann transport, 4 runs (16 atoms, 8 bands): from 2 s (39 irreducible k-points) to 5 s (432 irreducible k-points) on 4 vCPUs (AMD EPYC), summing to 13 s.", "Together these used 1.9 vCPU-hours."]}}